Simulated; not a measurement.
{"series": "the step H in the N vacancy → the vacancy + H on a nearby anion, in a cell of charge +2, at the N vacancy of amorphous Si₂N₂O in a stack of Si₂N₂O on Si(001), by its depth at interface 1, Si(001) under Si₂N₂O", "what_changes": "its depth, and with it the local bonds and strain, which differ from site to site", "about": "These values are gathered from the members' own records, and the series may have further members that aren't given here. A pair of members is compared in the methods that have both. The methods disagree on it if two put it in opposite orders, each by more than any stated margin, and it's otherwise too close to tell if one is within that margin. Signs are counted likewise. A percentage is null where the mean size is within the margin. Agreement between methods doesn't show that they're right.", "quantities": [{"quantity": "the barrier from the start, in eV", "methods_and_checks": ["Plane-wave PAW DFT, with waves that fade out about a cutoff of 510 eV and end at 561, the one k-point (¼, ¼, ¼) and 0.01 eV of Gaussian smearing. A learned potential proposed each route, and r²SCAN and HSE06 each relaxed its ends and its elastic band, unless a member's note says otherwise. The other hybrids are single points on HSE06's path, and the other functionals on r²SCAN's. Each member has its own lowest route, so the partner atoms can differ, as well as what the series changes. A route has a start and an end. Each is this route's own local minimum, with the reactants or the products side by side, and their lowest form can lie well under it. Against 10 measured activation energies of H₂'s reaction with dangling bonds and of the H's loss, with zero-point terms, HSE06 was 0.35 eV off on average (16% of their size). That missed our marks, but beat predicting no change between like cases. The others' mean misses were: HISS 0.36 eV (17%), r²SCAN 0.39 eV (18%). At the Si and Ge of a channel, its barriers counted from H₂ in the gas were on average 0.33 eV too low (21%), and its energies to free an H atom 0.48 eV too high (18%). Some of the measured barriers count from H₂ dissolved in the oxide, which could move that first error by 0.1 eV (6%) either way. Those are all in Si, SiGe, SiC or SiO₂, and no other material's, passivant's or step's energy was checked."], "members": [{"member": "at a depth of -0.2 Å (N134, which was bonded to three Si)", "HSE06": 2.2, "HISS": 2.45, "r²SCAN": 2.13}, {"member": "at a depth of 1.4 Å (N159, which was bonded to three Si)", "note": "In r²SCAN another route's end, with the products placed otherwise, lies 0.60 eV under this one's, so the barrier from there is that much higher.", "HSE06": 1.51, "HISS": 1.76, "r²SCAN": 1.46}], "agreement": {"margin": 0.05, "all methods": {"on_each_member's_sign": {"agree": 2, "disagree": 0}, "on_each_pair's_order": {"agree": 1, "disagree": 0}}, "HISS against HSE06": {"on_each_member's_sign": {"agree": 2, "disagree": 0}, "on_each_pair's_order": {"agree": 1, "disagree": 0}, "mean_difference": 0.25, "mean_absolute_difference_as_percent_of_the_mean_size": 13.5, "mean_absolute_difference_in_changes_between_members_as_percent_of_their_mean_size": 0.0}, "r²SCAN against HSE06": {"on_each_member's_sign": {"agree": 2, "disagree": 0}, "on_each_pair's_order": {"agree": 1, "disagree": 0}, "mean_difference": -0.06, "mean_absolute_difference_as_percent_of_the_mean_size": 3.2, "mean_absolute_difference_in_changes_between_members_as_percent_of_their_mean_size": 2.9}}}, {"quantity": "the reverse barrier, in eV", "methods_and_checks": ["Plane-wave PAW DFT, with waves that fade out about a cutoff of 510 eV and end at 561, the one k-point (¼, ¼, ¼) and 0.01 eV of Gaussian smearing. A learned potential proposed each route, and r²SCAN and HSE06 each relaxed its ends and its elastic band, unless a member's note says otherwise. The other hybrids are single points on HSE06's path, and the other functionals on r²SCAN's. Each member has its own lowest route, so the partner atoms can differ, as well as what the series changes. A route has a start and an end. Each is this route's own local minimum, with the reactants or the products side by side, and their lowest form can lie well under it. Against 10 measured activation energies of H₂'s reaction with dangling bonds and of the H's loss, with zero-point terms, HSE06 was 0.35 eV off on average (16% of their size). That missed our marks, but beat predicting no change between like cases. The others' mean misses were: HISS 0.36 eV (17%), r²SCAN 0.39 eV (18%). At the Si and Ge of a channel, its barriers counted from H₂ in the gas were on average 0.33 eV too low (21%), and its energies to free an H atom 0.48 eV too high (18%). Some of the measured barriers count from H₂ dissolved in the oxide, which could move that first error by 0.1 eV (6%) either way. Those are all in Si, SiGe, SiC or SiO₂, and no other material's, passivant's or step's energy was checked."], "members": [{"member": "at a depth of -0.2 Å (N134, which was bonded to three Si)", "HSE06": 1.81, "HISS": 1.95, "r²SCAN": 1.69}, {"member": "at a depth of 1.4 Å (N159, which was bonded to three Si)", "note": "In r²SCAN another route's end, with the products placed otherwise, lies 0.60 eV under this one's, so the barrier from there is that much higher.", "HSE06": 0.73, "HISS": 0.86, "r²SCAN": 0.57}], "agreement": {"margin": 0.05, "all methods": {"on_each_member's_sign": {"agree": 2, "disagree": 0}, "on_each_pair's_order": {"agree": 1, "disagree": 0}}, "HISS against HSE06": {"on_each_member's_sign": {"agree": 2, "disagree": 0}, "on_each_pair's_order": {"agree": 1, "disagree": 0}, "mean_difference": 0.135, "mean_absolute_difference_as_percent_of_the_mean_size": 10.6, "mean_absolute_difference_in_changes_between_members_as_percent_of_their_mean_size": 0.9}, "r²SCAN against HSE06": {"on_each_member's_sign": {"agree": 2, "disagree": 0}, "on_each_pair's_order": {"agree": 1, "disagree": 0}, "mean_difference": -0.14, "mean_absolute_difference_as_percent_of_the_mean_size": 11.0, "mean_absolute_difference_in_changes_between_members_as_percent_of_their_mean_size": 3.7}}}, {"quantity": "the reaction energy, in eV", "methods_and_checks": ["Plane-wave PAW DFT, with waves that fade out about a cutoff of 510 eV and end at 561, the one k-point (¼, ¼, ¼) and 0.01 eV of Gaussian smearing. A learned potential proposed each route, and r²SCAN and HSE06 each relaxed its ends and its elastic band, unless a member's note says otherwise. The other hybrids are single points on HSE06's path, and the other functionals on r²SCAN's. Each member has its own lowest route, so the partner atoms can differ, as well as what the series changes. A route has a start and an end. Each is this route's own local minimum, with the reactants or the products side by side, and their lowest form can lie well under it. Against 10 measured activation energies of H₂'s reaction with dangling bonds and of the H's loss, with zero-point terms, HSE06 was 0.35 eV off on average (16% of their size). That missed our marks, but beat predicting no change between like cases. The others' mean misses were: HISS 0.36 eV (17%), r²SCAN 0.39 eV (18%). At the Si and Ge of a channel, its barriers counted from H₂ in the gas were on average 0.33 eV too low (21%), and its energies to free an H atom 0.48 eV too high (18%). Some of the measured barriers count from H₂ dissolved in the oxide, which could move that first error by 0.1 eV (6%) either way. Those are all in Si, SiGe, SiC or SiO₂, and no other material's, passivant's or step's energy was checked."], "members": [{"member": "at a depth of -0.2 Å (N134, which was bonded to three Si)", "HSE06": 0.38, "HISS": 0.5, "r²SCAN": 0.44}, {"member": "at a depth of 1.4 Å (N159, which was bonded to three Si)", "note": "In r²SCAN another route's end, with the products placed otherwise, lies 0.60 eV under this one's, so the barrier from there is that much higher.", "HSE06": 0.78, "HISS": 0.89, "r²SCAN": 0.89}], "agreement": {"margin": 0.05, "all methods": {"on_each_member's_sign": {"agree": 2, "disagree": 0}, "on_each_pair's_order": {"agree": 1, "disagree": 0}}, "HISS against HSE06": {"on_each_member's_sign": {"agree": 2, "disagree": 0}, "on_each_pair's_order": {"agree": 1, "disagree": 0}, "mean_difference": 0.115, "mean_absolute_difference_as_percent_of_the_mean_size": 19.8, "mean_absolute_difference_in_changes_between_members_as_percent_of_their_mean_size": 2.5}, "r²SCAN against HSE06": {"on_each_member's_sign": {"agree": 2, "disagree": 0}, "on_each_pair's_order": {"agree": 1, "disagree": 0}, "mean_difference": 0.085, "mean_absolute_difference_as_percent_of_the_mean_size": 14.7, "mean_absolute_difference_in_changes_between_members_as_percent_of_their_mean_size": 12.5}}}]}